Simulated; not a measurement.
{"formula": "LiSb3O8", "space_group": "P2_1/c", "property": "elastic stiffness", "method": {"name": "r²SCAN, from the stresses under strains of about 1% with the atoms relaxed, at 0 K", "program": "dft", "known_error": "In our tests of r²SCAN on semiconductors and insulators without moments, the bulk modulus was typically 6% from the measured one (167 crystals), and the shear modulus 4%, mostly too high (57)."}, "notes": ["The constants are the independent ones, in Voigt's notation, with x along a and y in the plane of a and b.", "The first three moduli are a polycrystal's, as Hill's means of Reuss's and Voigt's bounds, and they give the sound speeds and the Debye temperature. The hydrostatic bulk modulus is a single crystal's, in the limit of zero pressure. The minimum conductivity is Cahill's estimate of what vibrations alone would carry in the same solid fully disordered, at high temperature, and isn't the crystal's.", "An elastically stable crystal can still have unstable vibrations.", "The values leave out spin–orbit coupling.", "The remaining notes are on the crystal's structure and ground state.", "The gap in r²SCAN is typically 20 to 30% too narrow, by our tests."], "structure": {"cell": {"a": 5.624, "b": 4.721, "c": 10.3, "beta": 96.45}, "sites": [["Li", "2a", 0, 0, 0], ["Sb", "2d", 0.5, 0, 0.5], ["Sb", "4e", 0.2367, 0.0211, 0.7513], ["O", "4e", 0.0139, 0.1903, 0.1764], ["O", "4e", 0.2352, 0.6687, 0.0815], ["O", "4e", 0.2825, 0.2063, 0.9205], ["O", "4e", 0.4785, 0.7176, 0.8259]], "relaxed_in": "r²SCAN", "starting_structure": "a measured one from the Crystallography Open Database"}, "values": {"bulk_modulus_GPa": 152, "shear_modulus_GPa": 90.2, "young_modulus_GPa": 226, "poisson_ratio": 0.25, "elastically_stable": true, "elastic_constants_GPa": {"C11": 258, "C12": 120, "C13": 92.6, "C22": 206, "C23": 95.4, "C33": 305, "C44": 108, "C55": 85.1, "C66": 147, "C15": -23.4, "C25": 15.8, "C35": -29.4, "C46": 31.0}, "density_g_per_cm3": 6.11, "hydrostatic_bulk_modulus_GPa": 151, "bulk_modulus_bounds_GPa": [151, 154], "shear_modulus_bounds_GPa": [81.5, 98.9], "universal_anisotropy_index": 1.1, "bulk_over_shear_modulus": 1.69, "young_moduli_along_x_y_z_GPa": [174, 129, 242], "linear_compressibilities_along_x_y_z_per_TPa": [1.97, 2.78, 1.88], "longitudinal_sound_speed_km_per_s": 6.68, "transverse_sound_speed_km_per_s": 3.84, "mean_sound_speed_km_per_s": 4.27, "debye_temperature_K": 566, "minimum_lattice_thermal_conductivity_W_per_m_K": 1.6}, "ground_state": {"method": "r²SCAN", "program": "dft", "energy_above_hull_meV_per_atom": 0, "magnetic_order": "none"}, "run_times": {"this_property": ["r²SCAN relaxation in a fixed cell for the elastic constants, 5 runs (24 atoms, 60 k-points): from 9 s (5 steps) to 33 s (6 steps) on 16 vCPUs (AMD EPYC), summing to 89 s.", "r²SCAN relaxation in a fixed cell for the elastic constants, 4 runs (24 atoms, 60 k-points): from 24 s (5 steps) to 83 s (6 steps) on 4 vCPUs, summing to 3.9 min.", "Together these used 39 vCPU-minutes."]}}